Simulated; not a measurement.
{"formula": "AgIn2SbTe2", "space_group": "Cmc2_1", "property": "point defect", "of": {"defect": "O on Sb's site"}, "method": {"name": "r²SCAN+rVV10 supercell at one k-point, searched from several starting structures in PBEsol, corrected for its size, and set against HSE06's band edges", "program": "VASP 6.6.1, with our DFT code for the band edges and the permittivity, and pydefect 0.10.1 for the correction"}, "notes": ["The remaining notes are on the crystal's structure and ground state.", "r²SCAN+rVV10 puts Cu's and Ag's filled d levels too high, so such a compound's gap is typically 0.6 to 1.1 eV too narrow, and can close."], "caution": "Some of these results are doubtful; see the notes after them.", "structure": {"cell": {"a": 13.727, "b": 7.895, "c": 7.571}, "sites": [["Ag", "4a", 0, 0.1789, 0], ["In", "8b", 0.154, 0.3202, 0.4859], ["Sb", "4a", 0, 0.1376, 0.3532], ["Te", "8b", 0.168, 0.3369, 0.8666]], "relaxed_in": "r²SCAN+rVV10", "starting_structure": "a calculated one from the Alexandria database"}, "values": {"host_band_gap_eV": 0.47, "stable_charges": [1, -1], "further_charges_may_be_stable": true, "transition_levels": [{"charges": "+1/-1", "above_valence_band_eV": 0.18, "below_conduction_band_eV": 0.29}], "formation_energy_with_fermi_level_at_valence_band_top_eV": {"+1": 1.53, "0": 1.81, "-1": 1.89, "-2": 2.82, "-3": 3.21}, "formation_energy_with_fermi_level_in_mid_gap_eV": 1.66, "growth_for_these_energies": {"favours_the_defect": "most", "chemical_potentials_from_elements_at_0_K_eV": {"O": -2.88, "Sb": 0.0}, "in_equilibrium_with": ["the phases into which the crystal would decompose, in its place", "elemental Ag", "elemental Sb", "solid InTe (structure by analogy)", "solid In₂O₃ from the Materials Project", "solid AgInTe₂ from the Materials Project"]}, "capture_of_a_carrier": {"charge_before": 0, "captures": "hole", "zero_phonon_line_eV": 0.28, "relaxation_energy_eV": 0.13, "mean_phonon_energy_meV": 20, "huang_rhys_factor": null, "classical_barrier_to_nonradiative_capture_eV": 0.04, "emission_peak_if_radiative_eV": null, "emission_width_at_300_K_eV": null}}, "ground_state": {"method": "r²SCAN+rVV10", "program": "our DFT code", "energy_above_hull_meV_per_atom": 85, "magnetic_order": "none"}, "notes_on_the_results": {"notes": ["Charges from +1 to −3 were calculated, in a supercell of 48 atoms whose images lie 10.9 Å apart. There, at one mean-value k-point, away from Γ, VASP relaxed 21 defect structures with PBEsol, and then, with r²SCAN+rVV10, the best at each charge that the defect held. A relaxation stops, often at its first step in the second functional, once it is predicted to gain under 4 meV more in the first or 8 meV in the second, and that gain is counted. One that runs out of steps may have up to 50 meV left. The size correction (after Kumagai and Oba) uses a static permittivity of 13.1 to 16.0 by axis, from our DFT code's perturbation theory with r²SCAN. That functional gives this crystal a direct gap of only 0.37 eV, so the permittivity is a rough one, from a coarse k-mesh that avoids the points of high symmetry.", "Aligned by the mean electrostatic potential, HSE06's valence-band top lies 0.17 eV below r²SCAN+rVV10's, and its conduction-band bottom 0.06 eV above r²SCAN+rVV10's, whose gap is 0.24 eV with the supercell's settings. These values leave out spin–orbit coupling, which narrows the ground state's gap by 0.08 eV. Unless it is said below, a deep level stays put while those edges move, so its depth changes by that edge's shift.", "The level (+1/−1) takes more than one electron at once, but there the charge 0 lies 0.10 eV higher, so near that a negative U isn't shown.", "At a charge of +1, it has 2 In at 2.12 Å and 2 Ag at 2.35 to 2.73 Å, where Sb had 2 Ag at 2.69 to 2.73 Å and 2 In at 2.75 Å, and lies 0.7 Å off the site, and one Ag atom has moved 0.7 Å towards the defect's site. At a charge of −1, it has 2 In at 2.05 to 2.23 Å and 2 Ag at 2.32 to 2.44 Å, where Sb had 2 Ag at 2.69 to 2.73 Å and 2 In at 2.75 Å, and lies 0.7 Å off the site, and one In atom has moved 1.1 Å towards the defect's site.", "At a charge of −3 it or the atoms near it can rearrange, but the best such structure that was found misses being stable by 0.38 eV where it comes nearest: it has 2 In at 2.13 Å and 1 Ag at 2.16 Å, where Sb had 2 Ag at 2.69 to 2.73 Å and 2 In at 2.75 Å (of which 1 Ag is now 3.56 Å away), and lies 0.8 Å off the site, and 2 In atoms have moved 1.6 to 1.7 Å off their sites.", "These energies put the crystal 85 meV per atom above its competing phases of other formulas, so it is taken as level with them, which narrows the chemical potentials' range or fixes them.", "At a charge of 0 the defect can capture a hole from the valence-band top, which frees 0.28 eV. The atoms then move, by 5.5 amu^½ Å in mass-weighted distance, and give 0.13 eV to phonons, so the emission peaks at 0.15 eV. Of that relaxation, 0.02 eV is the correction for the cell's size, mostly for the ions' polarisation beyond it. The motion and its forces are only those within the cell. By the forces that set off that motion, the phonons' mean energy is 20 meV, and so the Huang–Rhys factor is 6.5. That makes the band 0.12 eV wide at half its height in the cold, and 0.20 eV at 300 K. The two states' parabolas cross 0.04 eV up, which is the classical barrier to capture without light. Any error in HSE06's gap passes into these energies. This capture is at the level (+1/0), 0.28 eV above the valence-band top and 0.19 eV below the conduction-band bottom. That isn't among the levels above, since the state at a charge of 0 misses being stable by 0.10 eV where it comes nearest. In that state, with one unpaired electron and 52% of the atoms' spin on two In, two Te and one O, it has 2 In at 2.11 Å and 1 Ag at 2.28 Å, where Sb had 2 Ag at 2.69 to 2.73 Å and 2 In at 2.75 Å (of which 1 Ag is now 3.04 Å away), and lies 0.6 Å off the site. Stiff modes rule the phonons' mean energy, and far softer ones the atoms' motion, so that Huang–Rhys factor can't be trusted. By these energies so much of what the capture frees goes to phonons that it would hardly give light, so its peak and width are only for information. In our tests in GaN, this method's emission peaks were 0.15 to 0.9 eV too low.", "O₂ is taken as no richer than at 1000 K and 1 bar, and all else is at 0 K. No growth is in equilibrium with so unstable a crystal. Its own atoms' chemical potentials are on average 0.08 eV higher than those that are used, and one element's may be many times that, which would shift the formation energies, but not the levels.", "At a charge of −2, where it isn't stable, the last carriers may be the band's own, which only so small a cell holds near the defect. Only the nearest neighbours are listed, so longer bonds may be left out."], "on_the_method": {"known_error": "Twenty donors' levels were 0.15 eV from measured ones on average, but the seven deeper than 0.1 eV were 0.4 off and the worst 1.4; formation energies were 0.5 eV off for Schottky and Frenkel pairs, nearly all in halides, and a like calculation of neutral oxygen vacancies was 0.8 eV off."}}, "run_times": {"this_property": ["Our DFT code, r²SCAN single point, 2 runs (12 atoms): 17 s (3×3×3 k-mesh) and 32 s (96 k-points) on 4 vCPUs (AMD EPYC).", "Our DFT code, r²SCAN single point with band energies (12 atoms, 72 k-points, bands at 76 k-points): 24 s on 16 vCPUs (AMD EPYC).", "Our DFT code, r²SCAN single point with band energies, 5 runs (12 atoms, 72 k-points): from 34 s (bands at 7 k-points) to 37 s (bands at 10 k-points) on 4 vCPUs (AMD EPYC), summing to 2.9 min.", "Our DFT code, HSE06 single point with band energies, 2 runs (12 atoms, 36 k-points): 3.8 min (bands at 4 k-points) and 5.8 min (bands at 3 k-points) on 16 vCPUs (Intel Xeon).", "Our DFT code, HSE06 single point (12 atoms, 36 k-points): 4.2 min on 16 vCPUs (Intel Xeon).", "Our DFT code, r²SCAN single point with band energies (12 atoms, 60 k-points, bands at 4 k-points): 22 s on 4 vCPUs (Intel Xeon).", "Our DFT code, r²SCAN DFPT permittivity and Born charges with their ground state (12 atoms, 3×3×3 k-mesh): 3.1 min on 16 vCPUs (AMD EPYC).", "Our DFT code, r²SCAN DFPT Γ-point phonons with their ground state (12 atoms, 3×3×3 k-mesh): 54 min on 16 vCPUs (Intel Xeon).", "pydefect, finite-size charge corrections, 24 runs: 2 to 3 s each on 4 vCPUs, summing to 52 s.", "Its runs, timed or not, include those on the perfect crystal, and any on an element, but not those behind its hull of competing phases."]}}